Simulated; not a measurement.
{"formula": "Mg3PdAl3Si2", "space_group": "P-62m", "property": "plasma frequency and Fermi velocity", "method": {"name": "r²SCAN", "program": "The DFT code and BoltzTraP2 26.3.1", "known_error": "In our tests on 28 metals, its plasma frequencies missed the measured ones by 13% in the median and were mostly too high, most of all in the magnets Fe and FeSn, at 1.7 and 2.6 times the measured."}, "notes": ["BoltzTraP2 interpolated the bands from 126 irreducible k-points. The sums over the Fermi surface are at 300 K, without spin–orbit coupling. The plasma frequency is Drude's, unscreened. All electrons are taken to have one mean free path λ, which isn't calculated. Correlations that make electrons heavier are left out."], "structure": {"cell": {"a": 6.681, "c": 3.988}, "sites": [["Mg", "3f", 0.4071, 0, 0], ["Pd", "1a", 0, 0, 0], ["Al", "3g", 0.7514, 0, 0.5], ["Si", "2d", "1/3", "2/3", 0.5]], "relaxed_in": "r²SCAN", "starting_structure": "a calculated one from the Alexandria database"}, "values": {"plasma_frequency_eV": 4.37, "rms_fermi_velocity_1e5_m_per_s": 8.26, "resistivity_times_mean_free_path_1e-16_ohm_m2": 22.3, "lowest_plasma_frequency_eV": 3.91, "highest_plasma_frequency_eV": 5.17, "resistivity_times_mean_free_path_along_best_axis_1e-16_ohm_m2": 17.8, "resistivity_times_mean_free_path_along_worst_axis_1e-16_ohm_m2": 25.6}, "ground_state": {"method": "r²SCAN", "program": "dft", "energy_above_hull_meV_per_atom": 0, "magnetic_order": "none"}, "notes_on_the_results": {"notes": ["The plasma frequency is 3.91 eV in the ab plane and 5.17 along c, with a root mean square of 4.37. On their own k-mesh, these sums have 0.18 states per eV and atom at the Fermi level.", "The resistivity times λ is 25.6 × 10⁻¹⁶ Ω m² in the ab plane and 17.8 along c, with a harmonic mean of 22.3."]}, "run_times": {"this_property": ["r²SCAN single point with band energies, 2 runs (9 atoms, 360 k-points): 15 s (bands at 56 k-points) and 15 s (bands at 126 k-points) on 4 vCPUs (AMD EPYC).", "r²SCAN single point with band energies (9 atoms, 360 k-points, bands at 320 k-points): 11 s on 16 vCPUs (AMD EPYC).", "BoltzTraP2, band interpolation and Boltzmann transport, 2 runs (9 atoms, 6 bands): 13 s (56 irreducible k-points) and 14 s (126 irreducible k-points) on 4 vCPUs (Intel Xeon).", "Together these used 6.7 vCPU-minutes."]}}